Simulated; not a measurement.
{"material": "amorphous Hf₅₅Sc₄₅ oxide", "nominal_atomic_percent": {"Hf": 19.82, "O": 63.96, "Sc": 16.22}, "how_its_cells_were_made": "The learned potential PET-MAD-S 1.6 cooled 6 melts of about 99 atoms (starting temperature 4100 to 4500 K) at 91 to 300 K/ps, with its pressure corrected to DFT's, to 45% of their starting temperature, and then to 300 K in a few ps. VASP, in r²SCAN+rVV10 without spin, then relaxed each glass's atoms and volume at 0 K. Springs kept the hot anions from pairing. So fast a quench leaves more disorder than a real glass has, and the composition may really crystallise or unmix.", "cell": "Number 6 of 6. One cell's values scatter about the glass's.", "atoms_in_the_cell": {"Hf": 20, "O": 64, "Sc": 16}, "structure": {"method": "A learned potential's quench, last relaxed in r²SCAN+rVV10 by our DFT code.", "cubic_cell_side_angstrom": 10.625, "positions_angstrom": {"Hf": [[3.83, 6.42, 3.0], [5.73, 6.12, 5.92], [8.14, 5.15, 3.63], [8.98, 10.09, 8.59], [8.86, 5.22, 8.32], [10.13, 5.33, 0.57], [0.12, 5.06, 5.46], [5.66, 4.57, 9.06], [8.99, 8.28, 0.82], [6.13, 1.03, 4.03], [9.23, 8.05, 5.83], [3.28, 3.54, 4.05], [1.45, 6.71, 8.11], [6.23, 7.96, 8.88], [3.29, 1.87, 9.86], [6.81, 1.77, 7.89], [6.28, 10.53, 0.59], [4.16, 0.92, 6.86], [6.5, 8.38, 3.24], [3.11, 8.81, 5.16]], "O": [[4.27, 5.23, 4.69], [2.02, 8.04, 6.63], [1.74, 5.24, 6.65], [4.71, 10.31, 5.27], [7.29, 3.69, 8.22], [1.93, 3.04, 8.84], [2.29, 7.4, 3.87], [7.65, 9.52, 1.85], [10.08, 9.17, 10.03], [4.77, 2.48, 8.29], [8.61, 1.16, 7.29], [0.04, 5.89, 9.32], [5.99, 1.77, 5.97], [8.38, 6.43, 10.5], [7.15, 4.9, 5.31], [1.04, 4.2, 1.14], [4.63, 1.15, 0.59], [2.83, 5.63, 9.03], [3.19, 2.52, 5.87], [6.41, 4.69, 2.62], [2.46, 10.49, 6.28], [2.79, 6.73, 1.23], [7.84, 8.79, 7.41], [9.69, 3.97, 6.95], [4.79, 4.99, 7.29], [7.09, 6.2, 7.98], [5.18, 7.89, 7.13], [5.31, 7.28, 1.96], [10.25, 9.35, 7.2], [4.23, 3.71, 10.43], [10.03, 6.55, 7.0], [5.06, 9.11, 10.24], [7.51, 1.06, 9.79], [9.46, 3.71, 9.74], [10.19, 9.66, 1.88], [0.5, 1.93, 6.46], [7.57, 9.08, 9.97], [3.12, 0.36, 8.6], [3.7, 4.49, 2.23], [4.63, 2.17, 3.25], [10.03, 9.08, 4.34], [9.88, 1.61, 1.37], [9.59, 3.81, 4.3], [7.25, 7.57, 5.15], [6.73, 4.02, 0.15], [4.84, 7.74, 4.48], [0.12, 0.68, 9.06], [2.19, 9.52, 1.26], [7.27, 9.93, 4.44], [5.81, 10.55, 7.78], [9.65, 6.41, 4.49], [9.01, 4.23, 1.86], [1.98, 8.35, 9.21], [2.04, 1.41, 0.68], [2.22, 10.01, 3.78], [6.87, 1.65, 1.73], [5.5, 6.39, 10.0], [7.85, 6.98, 2.47], [2.1, 2.01, 3.22], [7.96, 1.68, 4.11], [10.4, 1.29, 4.06], [10.52, 7.07, 1.52], [1.43, 4.35, 4.07], [5.27, 10.12, 2.56]], "Sc": [[8.32, 2.6, 0.54], [1.48, 9.83, 7.92], [3.26, 8.31, 0.09], [6.29, 9.31, 6.18], [0.95, 8.49, 2.76], [2.71, 4.94, 0.36], [0.06, 2.55, 8.31], [9.27, 2.21, 5.56], [3.22, 0.51, 2.2], [5.4, 3.16, 1.55], [3.04, 4.04, 7.45], [0.46, 0.17, 0.46], [1.51, 1.07, 4.96], [0.22, 2.96, 2.7], [6.69, 5.94, 1.05], [9.06, 0.01, 3.3]]}}, "density": {"method": "The volume that VASP's r²SCAN+rVV10 gave after the learned potential's quench.", "known_error": "It was 4% from the measured density (root mean square) in 45 oxide glasses and dense films.", "g_per_cm3": 7.35}, "thermal_conductivity": {"method": "Calculated by the harmonic theory of Allen and Feldman, in r²SCAN+rVV10 without spin, by our plane-wave PAW DFT code. That relaxed the cell's atoms again at its volume, to 0.003 eV/Å, and found its force constants by perturbation theory, at 500 eV and Γ. They were interpolated to 4×4×4 wavevectors, with the long-ranged forces of the Born charges. A mode's diffusivity sums its couplings to the others by the heat flux, and we gave that sum's delta function a Gaussian's standard deviation of 1.2 meV, which is four spacings of the lower half of the modes. The modes have Bose–Einstein statistics, and the structure is frozen at every temperature. Anharmonicity, the long free paths of sound waves, any electrons' heat and a film's interfaces are left out.", "known_error": "It usually reads low, and it failed its check on films. For about 55 bulk oxide glasses at room temperature, it gave a median 0.8 of the measured value, and 0.65 to 1.1 for eight in ten. About a quarter of those were measured as diffusivities, which we multiplied by our own heat capacities. For 19 oxide and nitride films the median was 0.8 too, but that range was 0.5 to 1.6, and it predicted the changes between one laboratory's films no better than assuming none. In–Zn and In–Ga–Zn oxides read 0.45 to 0.75, and no oxide of Hf or Zr could be checked. Other temperatures are nearly unchecked, and the cold values can be much lower still, as Si₃N₄'s was at 100 K.", "at_300_k_w_per_m_k": 0.922, "along_x_y_and_z_at_300_k_w_per_m_k": [0.886, 0.878, 1.0], "by_temperature_w_per_m_k": {"100 K": 0.421, "150 K": 0.609, "200 K": 0.751, "250 K": 0.852, "300 K": 0.922, "400 K": 1.01, "500 K": 1.06, "600 K": 1.09}}, "dielectric_response": {"method": "Perturbation theory in r²SCAN+rVV10 by our DFT code, on a shifted 2×2×2 mesh, with the ions' part from the harmonic modes at Γ. One soft mode can dominate that part in a cell.", "known_error": "These weren't themselves checked against measurements. In 356 oxide cells both constants were a median 2% above those of a method in VASP, whose static constant erred by about 25% against measured oxides. That one was 1.6 to 1.8 times too high for five of nine films with much La or Zr, and only 0.4 to 0.6 of the four highest measured constants, those of Nb₂O₅, SrTa₂O₆, LaLuO₃ and a bismuth borate.", "electronic_dielectric_constant": 4.39, "static_dielectric_constant": 20.0, "mean_born_charges_e": {"Hf": 4.93, "O": -2.49, "Sc": 3.82}}, "notes_on_the_results": {"remarks": ["2 of the 6 melts showed Bragg peaks at first, and ended amorphous only when cooled again, faster."]}, "run_times": ["r²SCAN+rVV10 relaxation, perturbation theory with a field and Allen–Feldman sums in our DFT code (100 atoms): 492 s on 16 vCPUs (AMD EPYC)."]}